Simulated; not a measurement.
{"formula": "C11H11N3O6S", "space_group": "Cc", "property": "refractive index and optical absorption", "method": {"name": "r²SCAN+rVV10 by independent particles, moved to HSE06's gap, without excitons, local fields, phonons or spin–orbit coupling", "program": "dft", "known_error": "In our tests on three crystals of molecules or rare-gas atoms the refractive index was 6 to 9% too high, partly because their relaxed cells are denser than the measured ones."}, "notes": ["Local fields, which are strong in a molecule or a molecular ion, would lower the index most along its bonds, and can halve the birefringence, though they hardly changed a carbonate's.", "The onsets rest on HSE06's gap, which is too narrow in such crystals, and leave out excitons, which lower a real edge and so take back much of that error, or reverse it. In our two tests, that gap lay 0.3 and 0.4 eV above the measured edge of absorption."], "caution": "The crystal's structure or ground state is in some doubt; see the notes after the results.", "structure": {"cell": {"a": 8.904, "b": 13.196, "c": 10.811, "beta": 94.07}, "sites": [["C", "4a", 0, 0.0053, 0], ["C", "4a", 0.0364, 0.0922, 0.9354], ["C", "4a", 0.1012, 0.2766, 0.4127], ["C", "4a", 0.1352, 0.2833, 0.5384], ["C", "4a", 0.2488, 0.2211, 0.5907], ["C", "4a", 0.2921, 0.1521, 0.3871], ["C", "4a", 0.3044, 0.4679, 0.8413], ["C", "4a", 0.326, 0.1561, 0.5176], ["C", "4a", 0.3377, 0.4432, 0.2785], ["C", "4a", 0.3848, 0.443, 0.9531], ["C", "4a", 0.4547, 0.3819, 0.3252], ["H", "4a", 0.0141, 0.3211, 0.3636], ["H", "4a", 0.0625, 0.0138, 0.5866], ["H", "4a", 0.0765, 0.337, 0.5928], ["H", "4a", 0.153, 0.215, 0.2466], ["H", "4a", 0.1943, 0.3443, 0.8389], ["H", "4a", 0.2789, 0.222, 0.6895], ["H", "4a", 0.2719, 0.425, 0.1933], ["H", "4a", 0.33, 0.0981, 0.2136], ["H", "4a", 0.3558, 0.3748, 1.0017], ["H", "4a", 0.4514, 0.0555, 0.3374], ["H", "4a", 0.4844, 0.3142, 0.2753], ["O", "4a", 0.0319, 0.4487, 0.0117], ["O", "4a", 0.1281, 0.2331, 0.0932], ["O", "4a", 0.1942, 0.408, 0.7912], ["O", "4a", 0.2347, 0.2274, 0.8922], ["O", "4a", 0.3019, 0.0986, 0.0484], ["O", "4a", 0.4533, 0.0902, 0.6904], ["N", "4a", 0.1766, 0.213, 0.3426], ["N", "4a", 0.36, 0.0962, 0.307], ["N", "4a", 0.4446, 0.095, 0.5767], ["S", "4a", 0.1858, 0.1679, 0.9964]], "relaxed_in": "r²SCAN+rVV10", "starting_structure": "a measured one from the Crystallography Open Database"}, "values": {"refractive_index_at_long_wavelengths": 1.77, "electronic_permittivity": 3.15, "refractive_index_at_589_nm": 1.84, "refractive_index_at_589_nm_by_polarisation": {"at 28° from a": 1.75, "along b": 1.79, "at 32° from c": 1.97}, "birefringence_at_long_wavelengths": 0.172, "birefringence_at_589_nm": 0.216, "abbe_number": 12, "onset_of_direct_absorption_at_1_per_μm_eV": 2.84, "onset_above_band_gap_eV": 0.01, "onset_of_direct_absorption_at_10_per_μm_eV": 3.56, "direct_absorption_at_589_nm_per_μm": 0, "efficiency_of_an_ideal_solar_cell_0.5_μm_thick_by_direct_absorption_percent": 3.3}, "ground_state": {"method": "r²SCAN+rVV10", "program": "dft", "energy_above_hull_meV_per_atom": 305, "magnetic_order": "none"}, "notes_on_the_results": {"notes": ["Every transition is moved up by 0.87 eV, which makes the least direct gap 2.84 eV, as in HSE06. That is also its band gap.", "The transition across r²SCAN+rVV10's least direct gap, at Γ, is weak: its Kane energy 2|p|²/m is 0.02 eV, as a mean over polarisations. That is summed over the 2 transitions within about 0.03 eV of the lowest. The first transition at that point whose mean Kane energy is 1 eV or more lies 2.33 eV higher.", "Some polarisation reaches 1 per μm at 2.84 eV, and at 2.93 eV all of them do, a spread of 0.09 eV. The first polarisation lies along b and the last at 30° from a, 90° apart.", "Up to 10 eV, the mean ε₂, smoothed by 0.1 eV, has 5 peaks, of which the lowest in energy and the most prominent are 2.9 at 3.7 eV, 4.8 at 5.4 eV, 3.6 at 6.2 eV and 1.5 at 7.2 eV.", "Sunlight (AM1.5G) offers 2.8 mA/cm² above the band gap of 2.84 eV, of which a film 500 nm thick on a mirror, with no reflection at its front, absorbs 1.4. With only the radiative loss of a perfect absorber with that gap, a film's efficiency would be 3.3%.", "The remaining notes are on the crystal's structure and ground state.", "Its volume ends 5% smaller than in the measured structure from which it began. The calculation leaves out thermal and zero-point expansion.", "In our tests on crystals of molecules, so narrow a gap in r²SCAN+rVV10 was typically 25 to 40% narrower than HSE06's, which may itself be too narrow."]}, "run_times": {"this_property": ["HSE06 single point with band energies (64 atoms, 18 k-points, bands at 6 k-points): 84 s on 32 vCPUs (Intel Xeon).", "r²SCAN+rVV10 single point with independent-particle optics (64 atoms, 30 k-points, 266 bands, k·p interpolation between the k-points): 63 s on 16 vCPUs (Intel Xeon).", "r²SCAN+rVV10 single point with independent-particle optics (64 atoms, 30 k-points, 1 k-point for the optics, 83 empty bands): 31 s on 16 vCPUs (AMD EPYC).", "Together these used 70 vCPU-minutes."]}}